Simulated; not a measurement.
{"material": "amorphous SiO₂/largely crystalline HfO₂ with an oxide layer of 75% Tc and 25% B", "family": "dipole layers between amorphous silica and largely crystalline hafnia", "design": {"dopant": "B", "codopant": "Tc", "share": 75}, "added_cations_1e14_per_cm2": {"B": 1.81, "Tc": 5.44}, "method": "Learned potentials made this structure. NEP89 quenched the two films, and PET-MAD relaxed them, and then, with every mass set to 25 u, melted the middle of the stack at 5000 K, held it at 3200 K for 4.5 ps, cooled it to 1400 K in 9 ps and then to 100 K, and relaxed it. r²SCAN at 500 eV (PAW, Γ point, dipole correction) then relaxed it for up to 12 steps, towards 0.12 eV/Å. Atoms tagged 0 stayed where the potentials put them, and those tagged 2 moved as one body. The undoped stacks' and crystalline oxides' values were calculated beforehand in the DFT code, with the same PAW files. A threshold shift is the vacuum step of a blank, which is the same stack with a layer of HfO₂, less this stack's. In trials with Tc alone, no chain of bonds joined the silica to the hafnia in 8 of 11 cells. The shift of such a cell is that of two separate faces with the oxide between them, and not of a bonded gate stack.", "check_against_measurements": "This method missed its check: for six elements, differences between mean shifts were 0.32 V off, where 0.25 was allowed and predicting no change gives 0.44. That supports a large change's direction, and not its size. The other quantities are unchecked. No measured shift was compared for B. No measured shift was compared for Tc.", "limits": "There is no silicon channel, gate metal or fixed charge, and the layer was put at the interface by hand. The potentials have no explicit long-range electrostatics. PET-MAD's energies favour large dipoles more than r²SCAN's do, so it probably exaggerates differences between layers. The slab's free faces can set its gap. The melt's height is fixed by an assumed volume for each oxide, which the added thickness mostly repeats.", "note": "This is one small glass. Its step scatters from glass to glass by 0.6 to 1.2 V, depending on the layer, so only the mean of many is a prediction. A state's shares are as the DFT code divides it among the atoms, and another division would give other shares.", "zero_of_the_shifts": "The blank only adds HfO₂ to HfO₂, which should shift nothing, yet its vacuum step lies 0.26 ± 0.05 V from that of the stack with no layer, for an unknown cause. So the zero of these shifts is unsure by about that much, and those from the blank were mostly more negative than the measured ones.", "r2SCAN": {"vacuum_step_hafnia_less_silica_eV": -0.828, "slab_gap_eV": 0.626, "highest_filled_state_shares": {"O": 0.93, "Si": 0.0, "Hf": 0.06, "Tc": 0.01, "B": 0.0}, "lowest_empty_state_shares": {"O": 0.47, "Si": 0.0, "Hf": 0.02, "Tc": 0.5, "B": 0.0}, "threshold_shift_V": 0.06, "largest_force_left_eV_per_angstrom": 0.356, "dopants": {"B": {"effective_coordination_number": 2.95, "oxygen_bond_angstrom": 1.362, "share_of_its_oxygens_on_Si": 0.4, "share_of_its_oxygens_on_Hf": 0.2}, "Tc": {"effective_coordination_number": 4.05, "oxygen_bond_angstrom": 1.731, "share_of_its_oxygens_on_Si": 0.0, "share_of_its_oxygens_on_Hf": 0.52}}, "Si_O_Si_bridges": 47, "oxygens_on_one_Si": 2, "O_O_bonds": 0}, "structure_from_the_learned_potentials": {"cell_angstrom": [10.5, 10.5, 32.0], "elements": "O Si Si O O Si Si O O Si O O O O O O Si Si O O O O O Si O O O O O Si O O Si Si Si O O O O O Si O Si O O Si O Si O O O O O O Si Si Si O Si O Si O O O O O Si Si Si O O O O O Hf O O O O O Hf O Hf O Hf O O O O Hf O O O O O Hf O Hf Hf O Hf O O Hf Hf O O O O Hf O O Hf O O Hf Hf O Hf Hf O Hf Hf O O O Hf O O O O Hf O Hf O O Hf Hf O O O O O O O Tc O O O B O Tc O O O O O Tc Tc O O O O O O O O O Tc B O O O O O Tc", "tags": "10001001011011011111001100001111101001110010110010011001110010110010011122221221212122121122222112222121121211221221121211111121211221122211111111111111111111111111111111111111", "positions_angstrom": [[1.301, 3.672, 10.972], [0.858, 0.258, 6.8], [0.683, 7.931, 6.452], [0.767, 7.976, 8.082], [7.333, 7.175, 16.249], [5.648, 7.048, 6.706], [1.409, 3.101, 6.865], [4.375, 6.051, 12.566], [6.904, 7.275, 5.654], [3.04, 1.379, 12.024], [0.24, 9.368, 12.335], [8.52, 2.298, 8.327], [4.476, 2.122, 12.118], [5.638, 10.444, 12.051], [2.857, 6.079, 8.172], [2.764, 10.335, 12.424], [2.752, 6.244, 12.358], [5.945, 1.511, 11.933], [8.962, 7.601, 11.368], [1.928, 8.875, 10.385], [10.346, 3.455, 6.607], [1.143, 9.414, 5.918], [2.186, 2.313, 13.028], [9.468, 9.119, 11.355], [4.306, 6.373, 6.05], [8.108, 4.556, 7.106], [7.948, 8.412, 7.739], [8.141, 2.042, 5.854], [8.1, 9.881, 11.755], [7.722, 2.651, 9.743], [9.484, 5.193, 11.633], [2.402, 6.143, 10.774], [5.529, 6.532, 11.521], [8.178, 8.204, 6.118], [6.592, 9.382, 11.351], [1.36, 10.481, 8.323], [1.685, 6.778, 5.924], [2.66, 1.571, 10.448], [6.441, 9.356, 9.743], [2.298, 7.742, 12.793], [8.206, 0.493, 6.408], [6.148, 6.028, 7.855], [9.097, 3.767, 12.27], [6.993, 0.261, 7.503], [1.993, 5.035, 13.136], [1.823, 9.082, 12.006], [1.627, 2.932, 8.452], [8.802, 3.104, 6.931], [9.956, 9.497, 9.857], [5.395, 8.51, 7.436], [6.852, 3.969, 9.357], [8.774, 2.833, 10.973], [4.837, 6.412, 10.05], [9.749, 0.4, 6.922], [2.838, 5.842, 6.578], [2.314, 3.047, 9.878], [8.428, 6.17, 10.944], [6.946, 5.753, 11.499], [6.639, 9.308, 8.171], [1.596, 1.596, 6.232], [1.36, 3.63, 12.6], [2.412, 4.269, 6.292], [6.007, 8.01, 11.92], [6.603, 1.695, 10.442], [9.667, 7.594, 5.928], [8.064, 9.692, 5.413], [3.445, 5.681, 9.625], [0.899, 9.18, 9.173], [7.376, 5.182, 8.423], [8.402, 6.049, 9.326], [10.376, 3.315, 13.128], [3.587, 4.057, 9.714], [4.635, 6.524, 24.776], [4.305, 8.274, 26.587], [3.156, 10.024, 26.161], [7.114, 4.774, 26.54], [7.083, 2.728, 21.765], [9.558, 8.277, 26.584], [7.156, 10.028, 24.581], [7.014, 0.542, 19.928], [0.492, 1.274, 25.054], [3.014, 1.603, 17.989], [5.749, 4.773, 25.062], [0.446, 8.371, 22.934], [3.159, 3.024, 26.158], [1.861, 4.78, 26.537], [1.148, 6.837, 17.75], [7.162, 6.518, 24.579], [7.787, 8.291, 21.176], [6.822, 9.962, 21.754], [4.632, 3.024, 24.768], [4.631, 10.027, 24.776], [9.883, 6.528, 24.771], [1.86, 1.274, 26.527], [9.557, 4.78, 26.587], [3.878, 9.764, 22.701], [5.409, 6.682, 20.646], [8.412, 6.524, 26.164], [5.747, 1.276, 25.065], [9.555, 1.27, 26.582], [8.41, 3.025, 26.169], [1.27, 2.317, 20.243], [1.907, 3.028, 24.574], [1.016, 8.42, 19.149], [6.352, 6.498, 22.374], [7.162, 3.025, 24.583], [3.518, 0.217, 15.638], [9.883, 3.028, 24.779], [0.413, 10.065, 20.145], [0.115, 10.192, 22.11], [9.877, 10.024, 24.766], [7.116, 8.274, 26.533], [5.572, 5.16, 18.881], [1.907, 10.021, 24.574], [1.911, 6.524, 24.574], [8.717, 2.435, 22.738], [8.76, 6.714, 20.324], [4.301, 1.279, 26.586], [4.254, 8.007, 19.592], [3.159, 6.523, 26.162], [9.187, 7.982, 18.548], [5.109, 2.939, 21.852], [1.635, 6.908, 22.214], [9.846, 0.554, 15.172], [2.816, 9.464, 18.922], [0.565, 9.671, 17.337], [0.498, 4.778, 25.06], [5.514, 4.768, 22.943], [1.864, 8.276, 26.531], [9.932, 5.196, 16.256], [7.186, 3.353, 19.031], [8.41, 10.024, 26.163], [7.113, 1.278, 26.542], [2.564, 0.746, 19.939], [5.861, 8.463, 22.99], [4.303, 4.77, 26.581], [0.496, 8.278, 25.056], [5.745, 8.276, 25.062], [4.853, 4.036, 20.266], [5.474, 0.894, 22.873], [4.886, 9.51, 20.933], [2.484, 7.472, 20.368], [8.606, 0.444, 22.169], [3.224, 7.956, 22.809], [2.745, 3.209, 22.199], [3.046, 1.698, 16.256], [9.918, 3.47, 21.576], [2.228, 10.488, 21.844], [7.32, 6.343, 18.792], [6.993, 3.188, 13.875], [0.226, 1.452, 22.991], [1.281, 3.68, 21.424], [0.124, 7.251, 20.674], [5.482, 4.237, 17.105], [7.996, 5.645, 21.749], [8.146, 9.612, 16.89], [4.356, 6.558, 18.265], [9.772, 9.704, 16.153], [7.404, 1.694, 18.626], [1.462, 4.031, 17.666], [9.747, 5.14, 19.034], [4.169, 2.961, 15.616], [1.502, 2.0, 15.714], [1.726, 4.958, 20.418], [6.78, 2.003, 13.215], [9.926, 8.334, 15.199], [9.016, 1.505, 18.156], [6.394, 1.381, 17.306], [7.521, 7.922, 17.724], [5.402, 3.603, 15.951], [6.371, 3.587, 15.007], [7.935, 4.011, 13.362], [6.117, 8.686, 18.387], [0.921, 5.033, 22.835], [4.098, 1.584, 20.671], [0.327, 5.275, 17.673]]}, "structure_after_r2SCAN": {"cell_angstrom": [10.5, 10.5, 32.0], "elements": "O Si Si O O Si Si O O Si O O O O O O Si Si O O O O O Si O O O O O Si O O Si Si Si O O O O O Si O Si O O Si O Si O O O O O O Si Si Si O Si O Si O O O O O Si Si Si O O O O O Hf O O O O O Hf O Hf O Hf O O O O Hf O O O O O Hf O Hf Hf O Hf O O Hf Hf O O O O Hf O O Hf O O Hf Hf O Hf Hf O Hf Hf O O O Hf O O O O Hf O Hf O O Hf Hf O O O O O O O Tc O O O B O Tc O O O O O Tc Tc O O O O O O O O O Tc B O O O O O Tc", "tags": "10001001011011011111001100001111101001110010110010011001110010110010011122221221212122121122222112222121121211221221121211111121211221122211111111111111111111111111111111111111", "positions_angstrom": [[1.272, 3.711, 10.956], [0.858, 0.258, 6.8], [0.683, 7.931, 6.452], [0.767, 7.976, 8.082], [7.571, 6.123, 16.126], [5.648, 7.048, 6.706], [1.409, 3.101, 6.865], [4.336, 6.052, 12.56], [6.904, 7.275, 5.654], [3.062, 1.447, 12.051], [0.221, 9.367, 12.326], [8.52, 2.298, 8.327], [4.533, 2.126, 12.157], [5.567, 10.394, 11.958], [2.857, 6.079, 8.172], [2.719, 10.414, 12.463], [2.722, 6.298, 12.353], [5.956, 1.444, 11.888], [8.942, 7.587, 11.382], [1.938, 8.929, 10.391], [10.346, 3.455, 6.607], [1.143, 9.414, 5.918], [2.244, 2.434, 13.03], [9.451, 9.105, 11.346], [4.306, 6.373, 6.05], [8.108, 4.556, 7.106], [7.948, 8.412, 7.739], [8.141, 2.042, 5.854], [8.079, 9.868, 11.745], [7.718, 2.648, 9.735], [9.43, 5.182, 11.699], [2.381, 6.2, 10.765], [5.512, 6.512, 11.533], [8.178, 8.204, 6.118], [6.583, 9.34, 11.34], [1.36, 10.481, 8.323], [1.685, 6.778, 5.924], [2.689, 1.624, 10.475], [6.452, 9.302, 9.738], [2.32, 7.809, 12.792], [8.206, 0.493, 6.408], [6.148, 6.028, 7.855], [9.071, 3.731, 12.288], [6.993, 0.261, 7.503], [1.912, 5.117, 13.117], [1.814, 9.141, 12.009], [1.627, 2.932, 8.452], [8.802, 3.104, 6.931], [9.946, 9.473, 9.851], [5.395, 8.51, 7.436], [6.852, 3.969, 9.357], [8.765, 2.831, 10.966], [4.829, 6.433, 10.056], [9.749, 0.4, 6.922], [2.838, 5.842, 6.578], [2.303, 3.078, 9.881], [8.399, 6.153, 10.969], [6.918, 5.714, 11.515], [6.639, 9.308, 8.171], [1.596, 1.596, 6.232], [1.34, 3.687, 12.585], [2.412, 4.269, 6.292], [6.025, 7.976, 11.944], [6.601, 1.672, 10.403], [9.667, 7.594, 5.928], [8.064, 9.692, 5.413], [3.432, 5.712, 9.635], [0.899, 9.18, 9.173], [7.376, 5.182, 8.423], [8.393, 6.035, 9.35], [10.374, 3.292, 13.115], [3.573, 4.091, 9.74], [5.031, 5.387, 24.758], [4.701, 7.136, 26.569], [3.552, 8.887, 26.143], [7.51, 3.637, 26.522], [7.467, 1.623, 21.75], [9.954, 7.14, 26.566], [7.552, 8.89, 24.563], [7.332, -0.523, 19.921], [0.889, 0.137, 25.036], [3.382, 0.493, 17.918], [6.145, 3.636, 25.044], [0.835, 7.236, 22.905], [3.555, 1.886, 26.14], [2.258, 3.642, 26.519], [1.449, 5.683, 17.751], [7.558, 5.381, 24.561], [8.158, 7.242, 21.074], [7.175, 8.855, 21.759], [5.028, 1.887, 24.75], [5.027, 8.89, 24.758], [10.28, 5.39, 24.753], [2.256, 0.137, 26.509], [9.953, 3.642, 26.569], [4.22, 8.629, 22.714], [5.82, 5.581, 20.613], [8.808, 5.387, 26.146], [6.143, 0.139, 25.048], [9.951, 0.133, 26.564], [8.807, 1.888, 26.151], [1.661, 1.185, 20.282], [2.303, 1.891, 24.556], [1.407, 7.309, 19.126], [6.703, 5.369, 22.373], [7.559, 1.887, 24.565], [3.813, -1.137, 15.717], [10.279, 1.891, 24.761], [0.76, 8.918, 20.118], [0.478, 9.056, 22.078], [10.273, 8.887, 24.748], [7.512, 7.137, 26.515], [5.837, 4.007, 18.886], [2.303, 8.884, 24.556], [2.307, 5.386, 24.556], [9.093, 1.293, 22.733], [9.093, 5.64, 20.29], [4.698, 0.141, 26.569], [4.61, 6.908, 19.602], [3.555, 5.386, 26.144], [9.457, 6.893, 18.443], [5.484, 1.81, 21.877], [1.998, 5.764, 22.18], [10.266, -0.424, 15.228], [3.187, 8.347, 18.886], [0.874, 8.519, 17.317], [0.894, 3.641, 25.042], [5.891, 3.648, 22.93], [2.26, 7.139, 26.513], [10.179, 4.129, 16.235], [7.45, 2.268, 18.959], [8.806, 8.886, 26.145], [7.509, 0.141, 26.524], [2.978, -0.355, 19.923], [6.243, 7.338, 22.966], [4.7, 3.633, 26.564], [0.893, 7.14, 25.038], [6.141, 7.138, 25.044], [5.166, 2.974, 20.342], [5.828, -0.231, 22.854], [5.237, 8.41, 20.928], [2.839, 6.355, 20.338], [8.974, -0.688, 22.14], [3.599, 6.804, 22.756], [3.146, 2.153, 22.172], [3.54, 0.438, 16.194], [10.282, 2.338, 21.565], [2.604, 9.358, 21.801], [7.611, 5.238, 18.674], [7.099, 2.9, 13.912], [0.607, 0.308, 22.969], [1.652, 2.579, 21.423], [0.456, 6.145, 20.623], [5.452, 2.964, 17.221], [8.376, 4.585, 21.728], [8.515, 8.453, 16.707], [4.709, 5.478, 18.262], [10.167, 8.626, 16.056], [7.694, 0.592, 18.601], [1.665, 2.856, 17.616], [10.013, 4.053, 19.012], [4.804, 1.514, 15.456], [2.092, 0.911, 15.525], [2.044, 3.869, 20.4], [6.885, 1.787, 13.151], [10.413, 7.365, 14.979], [9.3, 0.386, 18.127], [6.683, 0.212, 17.302], [7.829, 6.762, 17.642], [5.636, 2.545, 15.982], [6.579, 3.092, 15.15], [7.903, 3.861, 13.398], [6.467, 7.613, 18.258], [1.272, 3.896, 22.837], [4.499, 0.501, 20.62], [0.591, 4.146, 17.644]]}, "run_times": ["melt and quench of 2 cells with the learned potential PET-MAD, 64 runs (176 atoms): 3,810 to 7,221 s each on 4 vCPUs (AMD EPYC).", "r²SCAN relaxation, 127 runs (176 atoms): 197 to 989 s each on 16 vCPUs (AMD EPYC, Intel Xeon).", "HSE06 single point, 3 runs (176 atoms): 1,290 to 1,454 s each on 16 vCPUs (AMD EPYC, Intel Xeon)."]}